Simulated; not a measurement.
{"formula": "Au2ZnAl2", "space_group": "Pmmn", "property": "optical response and colour of a metal", "method": {"name": "r²SCAN", "program": "dft", "known_error": "In our tests on 21 metals, its reflectance near 633 nm missed the measured one by 4 percentage points in the median, but by 19 to 28 in copper, TiN and AuAl₂, and in an earlier test by 38 in VN."}, "notes": ["The spectrum is that of independent particles, without local fields or spin–orbit coupling. The free electrons' damping isn't calculated, but taken as 0.1 eV. The transitions between bands are smeared by 0.1 eV, and their lifetimes, which would smooth peaks and dips, are left out.", "A reflectance is a flat surface's at normal incidence, and the colour is that of its mirror reflection in daylight. They and ε are means over polarisations. The film is free-standing and has that mean ε, and the sunlight is AM1.5G. The sphere is far smaller than the wavelength, and a value for a range is a mean over photon energy. The dip is the lowest clear local minimum from 390 to 750 nm, and its place is only rough.", "r²SCAN puts the filled d bands of Au too high, so any transitions from them begin too low, in a true metal by some tenths of an eV.", "The lowest plasmon is taken as the first energy at which ε₁ rises through zero with an ε₂ under 2, or under 5 if that zero is sharp. The strongest peak of energy loss can lie far higher. Over 8 eV ε₁ often grazes zero, so the plasmon can be many eV wide, and another zero could have counted. Its energy hasn't been tested against measurement."], "structure": {"origin_choice": 2, "cell": {"a": 4.316, "b": 4.324, "c": 9.22}, "sites": [["Au", "2a", 0.25, 0.25, 0.0146], ["Au", "2a", 0.25, 0.25, 0.6545], ["Zn", "2b", 0.25, 0.75, 0.8132], ["Al", "2b", 0.25, 0.75, 0.1821], ["Al", "2b", 0.25, 0.75, 0.5014]], "relaxed_in": "r²SCAN", "starting_structure": "a calculated one from the Alexandria database"}, "values": {"unscreened_plasma_energy_of_free_electrons_eV": 7.05, "least_unscreened_plasma_energy_over_polarisations_eV": 5.79, "polarisation_of_plasmon_and_onset": "along b", "lowest_plasmon_eV": 13.86, "interband_onset_eV": null, "reflectance_percent": {"450 nm": 55, "550 nm": 60, "633 nm": 60, "650 nm": 60}, "permittivity_at_633_nm": {"ε1": -5.3, "ε2": 18}, "dip_in_reflectance": {"wavelength_nm": 410, "reflectance_percent": 53}, "interband_ε2": {"0.5 eV": 40, "0.75 eV": 22, "1 eV": 19, "1.25 eV": 22, "1.5 eV": 18, "2 eV": 18, "3 eV": 13, "5 eV": 4.2}, "plasmonic_quality_−ε1/ε2_at_633_nm": 0.3, "colour_CIELAB": {"L*": 82, "a*": -2, "b*": 4, "C*": 4}, "sunlight_absorbed_by_an_opaque_piece_percent": 31, "daylight_through_a_10_nm_film_percent": 24, "width_of_hyperbolic_range_eV": 0.0, "absorption_of_a_small_sphere_in_water_um2_per_um3": {"400 to 700 nm": 17, "700 to 1350 nm": 4.5}, "mean_interband_ε2_from_800_to_2500_nm": 22}, "ground_state": {"method": "r²SCAN", "program": "dft", "energy_above_hull_meV_per_atom": 20, "magnetic_order": "none"}, "notes_on_the_results": {"notes": ["The free electrons' plasma energy is 7.05 eV (7.6 along a, 7.6 along b and 5.8 along c). The plasmon is given for light polarised along b, where the crystal conducts best. That polarisation's ε₁ first rises through zero at 9.54 eV, but with an ε₂ of 2.6 that is too damped to count as a plasmon. With such a loss a zero counts only if its width is under a fifth of its energy, and this one's width is more than that energy. The lowest zero that is sharp, or has little loss, is the plasmon at 13.86 eV.", "For light polarised along b, the ε₂ of the transitions between bands is already over 1 at 0.3 eV, the lowest energy that is looked at, so no onset is given. A clear window, in which it stays under 1 just above the plasmon, is looked for only where the plasmon lies under 5 eV.", "At 633 nm, by axis, ε is −7.3 + 16i along a, −9.5 + 15i along b and 0.92 + 22i along c. Depending on the polarisation, it reflects 61% along a, 64% along b and 55% along c, a contrast of 10 points by the unrounded values.", "The absorption of a small sphere of it in water has no strong, clear peak between 0.5 and 5 eV, but rises to 123 μm² per μm³ by 5 eV. The sphere's plasmon needs ε₁ near −3.5 and a small ε₂.", "From 7.68 eV to 8 eV, the highest that is looked at, ε₁ is negative for one polarisation and positive for another, and that is the widest of several such stretches. But to count as hyperbolic it has to be larger in size than ε₂ in both, and no such range is 0.05 eV wide. Within that stretch it comes nearest at 7.96 eV, where ε is −0.50 + 2.7i along a, −0.49 + 2.9i along b and 0.16 + 2.7i along c."]}, "run_times": {"this_property": ["r²SCAN single point with independent-particle optics (10 atoms, 360 k-points, 180-point k-mesh for the optics, 110 bands, k·p interpolation between the k-points): 1.9 min on 4 vCPUs (AMD EPYC)."]}}